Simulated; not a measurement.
{"formula": "ZrCoB4", "space_group": "Pbam", "property": "optical response and colour of a metal", "method": {"name": "r²SCAN", "program": "dft", "known_error": "In our tests on 21 metals, its reflectance near 633 nm missed the measured one by 4 percentage points in the median, but by 19 to 28 in copper, TiN and AuAl₂, and in an earlier test by 38 in VN."}, "notes": ["The spectrum is that of independent particles, without local fields or spin–orbit coupling. The free electrons' damping isn't calculated, but taken as 0.1 eV. The transitions between bands are smeared by 0.1 eV, and their lifetimes, which would smooth peaks and dips, are left out.", "A reflectance is a flat surface's at normal incidence, and the colour is that of its mirror reflection in daylight. They and ε are means over polarisations. The film is free-standing and has that mean ε, and the sunlight is AM1.5G. The sphere is far smaller than the wavelength, and a value for a range is a mean over photon energy. The dip is the lowest clear local minimum from 390 to 750 nm, and its place is only rough.", "The lowest plasmon is taken as the first energy at which ε₁ rises through zero with an ε₂ under 2, or under 5 if that zero is sharp. The strongest peak of energy loss can lie far higher. Over 8 eV ε₁ often grazes zero, so the plasmon can be many eV wide, and another zero could have counted. Its energy hasn't been tested against measurement."], "values": {"unscreened_plasma_energy_of_free_electrons_eV": 2.98, "least_unscreened_plasma_energy_over_polarisations_eV": 2.34, "polarisation_of_plasmon_and_onset": "along c", "lowest_plasmon_eV": 22.72, "interband_onset_eV": null, "reflectance_percent": {"450 nm": 42, "550 nm": 44, "633 nm": 49, "650 nm": 50}, "permittivity_at_633_nm": {"ε1": 1.3, "ε2": 16}, "dip_in_reflectance": {"wavelength_nm": 500, "reflectance_percent": 40}, "interband_ε2": {"0.5 eV": 66, "0.75 eV": 50, "1 eV": 33, "1.25 eV": 25, "1.5 eV": 22, "2 eV": 16, "3 eV": 13, "5 eV": 12}, "colour_CIELAB": {"L*": 72, "a*": 3, "b*": 3, "C*": 5}, "sunlight_absorbed_by_an_opaque_piece_percent": 47, "daylight_through_a_10_nm_film_percent": 31, "width_of_hyperbolic_range_eV": 0.0, "absorption_of_a_small_sphere_in_water_um2_per_um3": {"400 to 700 nm": 14, "700 to 1350 nm": 5.9}, "mean_interband_ε2_from_800_to_2500_nm": 37}, "structure": {"cell": {"a": 5.774, "b": 11.209, "c": 3.229}, "sites": [["Zr", "4g", 0.1284, 0.1512, 0], ["Co", "4g", 0.137, 0.411, 0], ["B", "4h", 0.0233, 0.6929, 0.5], ["B", "4h", 0.1137, 0.5471, 0.5], ["B", "4h", 0.1335, 0.9669, 0.5], ["B", "4h", 0.2118, 0.8131, 0.5]], "relaxed_in": "r²SCAN", "starting_structure": "a calculated one from the Open Quantum Materials Database"}, "ground_state": {"method": "r²SCAN", "program": "dft", "energy_above_hull_meV_per_atom": 0, "magnetic_order": "none"}, "notes_on_the_results": {"notes": ["The free electrons' plasma energy is 2.98 eV (3.1 along a, 2.3 along b and 3.4 along c). The plasmon is given for light polarised along c, where the crystal conducts best. That polarisation's ε₁ first rises through zero at 1.26 eV, but with an ε₂ of 26 that is too damped to count as a plasmon. The lowest zero that is sharp, or has little loss, is the plasmon at 22.72 eV.", "For light polarised along c, the ε₂ of the transitions between bands is already over 1 at 0.3 eV, the lowest energy that is looked at, so no onset is given. A clear window, in which it stays under 1 just above the plasmon, is looked for only where the plasmon lies under 5 eV.", "At 633 nm, depending on the polarisation, it reflects 48% along a, 45% along b and 54% along c, a contrast of 9 points.", "The absorption of a small sphere of it in water has no strong, clear peak between 0.5 and 5 eV, but rises to 42 μm² per μm³ by 5 eV. The sphere's plasmon needs ε₁ near −3.5 and a small ε₂.", "From 4.60 eV to 8 eV, the highest that is looked at, ε₁ is negative for one polarisation and positive for another, and that is the widest of several such stretches. But to count as hyperbolic it has to be larger in size than ε₂ in both, and no such range is 0.05 eV wide. Within that stretch it comes nearest at 5.80 eV, where ε is 1.4 + 7.8i along a, 2.1 + 7.5i along b and −3.0 + 7.4i along c."]}, "run_times": {"this_property": ["r²SCAN single point with independent-particle optics (24 atoms, 288 k-points, 144-point k-mesh for the optics, 198 bands, k·p interpolation between the k-points): 57 s on 16 vCPUs (AMD EPYC)."]}}